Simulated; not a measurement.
{"material": "amorphous Hf₀.₇Al₀.₃O₁.₈₅ on monolayer MoS₂", "family": "amorphous insulators on monolayer channels", "design": {"channel": "MoS2", "host": "Hf", "guest": "Al", "share": 0.3, "nitrogen": 0}, "what": "one periodic stack of amorphous Hf₀.₇Al₀.₃O₁.₈₅ and monolayer MoS₂, with two interfaces", "formula": "Al12Hf28Mo12H8O78S24", "method": "A stack is periodic, with one perfect trigonal prismatic sheet of 12 formula units between the two faces of a film of the insulator. The film was melted and quenched alone by the learned potential PET-MAD, with every mass set to 25 u, and four hydrogens on each face, which extra anions balance (two H₂O in an oxide). Restraints kept it within 21 Å, the anions apart, and each hydrogen on an anion near its face. That potential, with D3's dispersion, laid the sheet on the film and set the stack's height. Then r²SCAN+rVV10 relaxed its atoms for up to about eight steps at Γ, and r²SCAN at one other k-point lined up the sheet and the film's middle by the potentials at their atoms. The insulator's edges are medians over 6 cells of the glass alone, which PET-MAD quenched and r²SCAN relaxed. They are from PBE0 with 1/ε∞ of exact exchange, in one snapshot of PET-MAD's zero-point and 300 K vibrations. The sheet is cut from the 2H crystal, as r²SCAN+rVV10 relaxes that. Its edges are the free sheet's in HSE06, each moved as spin–orbit coupling moves r²SCAN's. The code is our DFT code, but for the crystal, the spin–orbit shifts and the glass's ε∞, which are VASP's.", "check_against_measurements": {"summary": "This method failed its check, against 20 barriers for holes by photoemission on MoS₂ and WS₂ of one or more layers. A change of insulator was 1.31 eV off (root mean square), where 0.5 was allowed and predicting no change gives 1.28. The values were 1.0 eV off, and the worst, one each of TiO₂ and ZnO, 2.5 eV. Three changes of channel on silica were 0.95 eV off, against 0.57. Six conduction edges by internal photoemission were from 0.4 eV too low to 1.4 eV too high. These figures are from before hydrogen was tethered to the anions in the melt. The channel's gap, which the barrier for electrons subtracts, is unchecked, as are the density, the permittivity and the bonds.", "properties": {}}, "caveats": ["The barriers rest on the dipoles of the film's faces, which the potential and the assumed amount of hydrogen set, and the standard errors leave that out. The potential feels no long-range field, and nothing keeps a film unpolarised. So a stack's barriers are for the film's middle, between faces whose own can differ by 2 eV. An insulator that is grown on a sheet may meet it quite differently, and its screening of the sheet's gap isn't included.", "A stack has a gap if r²SCAN gives it over 0.3 eV at its one k-point. The others are averaged in, and the mean is unsound if they are the majority.", "By our own rule, a cell is partly crystallised if its cations' strongest Bragg peak is over half a perfect crystal's. Glassy ones have 0.15 to 0.4 of it, and some lie between.", "The hybrid's gaps of these glasses can miss those of real films by about 2 eV either way. Silica's is 9.9 eV against a measured 8.9 (Afanas'ev and Stesmans, 2000).", "The quick quench leaves defects in some films, such as molecules of water, or silicon with under four anions."], "against_photoemission": "This very pair wasn't compared. In the check's Hf₀.₆₄Al₀.₃₆O₁.₈₂ on multilayer MoS₂, the barrier for holes is 0.34 eV below one group's measured value. This design may miss by another amount.", "this_stack": {"electron_barrier_ev": 2.163, "hole_barrier_ev": 2.126, "r2scan_gap_at_one_k_point_ev": 2.131}, "mean_of_all_stacks": {"electron_barrier_ev": 2.3, "hole_barrier_ev": 1.988, "percent_with_a_gap": 100.0}, "partly_crystallised": false, "strongest_bragg_peak_of_the_cations": 0.284, "closest_pair_across_without_hydrogen": {"atoms": "S–O", "angstrom": 2.98}, "hydrogens_on_no_anion": 0, "oxygens_with_two_or_more_hydrogens": 0, "quench_ps": 14.1, "structure_from_learned_potential": {"lattice_angstrom": [[11.0, 0.0, 0.0], [-5.5, 9.526, 0.0], [0.0, 0.0, 24.883]], "sites_fractional": [["Mo", 0.16, 0.6712, 0.057], ["S", 0.8263, 0.3372, 0.9944], ["S", 0.8265, 0.3376, 0.1194], ["Mo", 0.3266, 0.0042, 0.0568], ["S", 0.993, 0.6707, 0.9945], ["S", 0.9927, 0.6714, 0.1191], ["Mo", 0.1592, 0.1711, 0.0566], ["S", 0.8259, 0.8375, 0.9943], ["S", 0.8275, 0.84, 0.1189], ["Mo", 0.326, 0.5046, 0.057], ["S", 0.9932, 0.1718, 0.9942], ["S", 0.9932, 0.1714, 0.1192], ["Mo", 0.4923, 0.8375, 0.0573], ["S", 0.1597, 0.5046, 0.9945], ["S", 0.1595, 0.5047, 0.1193], ["Mo", 0.4916, 0.3364, 0.0565], ["S", 0.1602, 0.0047, 0.9942], ["S", 0.1599, 0.0052, 0.119], ["Mo", 0.659, 0.6714, 0.0573], ["S", 0.3257, 0.3382, 0.9943], ["S", 0.3256, 0.3375, 0.1191], ["Mo", 0.8271, 0.0052, 0.0567], ["S", 0.4926, 0.6713, 0.9945], ["S", 0.4923, 0.671, 0.1198], ["Mo", 0.66, 0.1714, 0.0571], ["S", 0.3265, 0.8377, 0.9945], ["S", 0.326, 0.8383, 0.1195], ["Mo", 0.8258, 0.5033, 0.0568], ["S", 0.4935, 0.1705, 0.9942], ["S", 0.4927, 0.1708, 0.1193], ["Mo", 0.9931, 0.8382, 0.0566], ["S", 0.6583, 0.5052, 0.9952], ["S", 0.658, 0.502, 0.1188], ["Mo", 0.9929, 0.3376, 0.0569], ["S", 0.6597, 0.0047, 0.9954], ["S", 0.6603, 0.0048, 0.1193], ["Hf", 0.0019, 0.484, 0.5219], ["Hf", 0.6669, 0.5184, 0.5549], ["O", 0.757, 0.3587, 0.7102], ["O", 0.0095, 0.1533, 0.6085], ["O", 0.1705, 0.5666, 0.6924], ["Al", 0.5892, 0.645, 0.4556], ["O", 0.1749, 0.8198, 0.3352], ["O", 0.3181, 0.2212, 0.4544], ["Hf", 0.3319, 0.5416, 0.5271], ["Hf", 0.871, 0.9005, 0.3996], ["Hf", 0.8721, 0.2429, 0.4025], ["O", 0.9636, 0.6104, 0.2629], ["Hf", 0.5467, 0.9099, 0.4724], ["Hf", 0.0239, 0.9826, 0.6308], ["O", 0.0258, 0.4063, 0.3638], ["O", 0.174, 0.6677, 0.5523], ["O", 0.1014, 0.0034, 0.3939], ["O", 0.2607, 0.6165, 0.3422], ["O", 0.3038, 0.4171, 0.6811], ["Hf", 0.3228, 0.9681, 0.696], ["O", 0.4694, 0.2131, 0.3697], ["O", 0.3515, 0.0891, 0.7672], ["Hf", 0.5621, 0.2637, 0.6351], ["Hf", 0.5701, 0.2481, 0.7645], ["O", 0.4815, 0.2883, 0.834], ["O", 0.277, 0.3941, 0.8124], ["O", 0.4385, 0.9183, 0.5367], ["O", 0.8707, 0.3925, 0.455], ["O", 0.5987, 0.9615, 0.87], ["O", 0.5666, 0.3087, 0.5483], ["Al", 0.1751, 0.6126, 0.6237], ["O", 0.9346, 0.2747, 0.5369], ["O", 0.4235, 0.54, 0.4221], ["O", 0.9711, 0.2928, 0.7008], ["Al", 0.0934, 0.6392, 0.7352], ["O", 0.7236, 0.2002, 0.7924], ["Hf", 0.2456, 0.8768, 0.5659], ["O", 0.581, 0.4934, 0.3164], ["O", 0.6901, 0.4733, 0.7816], ["O", 0.9288, 0.9768, 0.4838], ["O", 0.027, 0.4873, 0.7762], ["O", 0.9329, 0.9661, 0.7052], ["Al", 0.392, 0.7711, 0.775], ["O", 0.3887, 0.6153, 0.7524], ["O", 0.4863, 0.3221, 0.7071], ["O", 0.2142, 0.0583, 0.6712], ["O", 0.8724, 0.5805, 0.5218], ["O", 0.0875, 0.0599, 0.8234], ["Hf", 0.4651, 0.6113, 0.6627], ["O", 0.856, 0.5364, 0.3508], ["Al", 0.6819, 0.027, 0.8097], ["O", 0.9956, 0.2451, 0.7922], ["O", 0.1557, 0.0742, 0.5534], ["O", 0.1769, 0.5094, 0.4753], ["Al", 0.3065, 0.256, 0.6798], ["O", 0.6771, 0.0885, 0.4373], ["Hf", 0.2221, 0.4733, 0.3948], ["O", 0.489, 0.9639, 0.3078], ["O", 0.4777, 0.4723, 0.518], ["O", 0.5597, 0.9083, 0.7618], ["O", 0.2552, 0.7977, 0.7535], ["Hf", 0.1825, 0.8688, 0.4112], ["Al", 0.9924, 0.0752, 0.7683], ["O", 0.1545, 0.8718, 0.4945], ["O", 0.7579, 0.6645, 0.219], ["O", 0.9614, 0.6718, 0.7146], ["Hf", 0.2756, 0.2009, 0.8059], ["O", 0.049, 0.8271, 0.5939], ["O", 0.5089, 0.7185, 0.5056], ["Hf", 0.7606, 0.5563, 0.7093], ["O", 0.0736, 0.654, 0.4164], ["Hf", 0.5741, 0.9909, 0.6077], ["O", 0.222, 0.3326, 0.5373], ["Al", 0.6214, 0.4661, 0.8472], ["O", 0.7352, 0.4576, 0.8924], ["O", 0.3873, 0.2837, 0.6155], ["O", 0.9242, 0.7645, 0.4369], ["O", 0.8066, 0.9871, 0.7834], ["O", 0.2625, 0.3215, 0.3636], ["O", 0.5298, 0.1056, 0.6969], ["O", 0.3204, 0.5875, 0.6034], ["O", 0.6675, 0.8212, 0.4263], ["O", 0.7282, 0.703, 0.5096], ["O", 0.8269, 0.7894, 0.334], ["O", 0.56, 0.5814, 0.851], ["Hf", 0.4751, 0.3927, 0.3792], ["O", 0.0028, 0.4632, 0.606], ["Hf", 0.1689, 0.409, 0.7403], ["Hf", 0.777, 0.6195, 0.2941], ["O", 0.1746, 0.2101, 0.7362], ["O", 0.6984, 0.2035, 0.6038], ["Hf", 0.8975, 0.2495, 0.6244], ["O", 0.8482, 0.8661, 0.587], ["O", 0.4105, 0.0472, 0.612], ["O", 0.8834, 0.0757, 0.3613], ["O", 0.7409, 0.2243, 0.3472], ["O", 0.6473, 0.5197, 0.4301], ["O", 0.2465, 0.7978, 0.6435], ["O", 0.6765, 0.9537, 0.5477], ["O", 0.589, 0.6385, 0.5987], ["Hf", 0.0321, 0.1642, 0.5227], ["Al", 0.178, 0.1801, 0.41], ["Al", 0.6777, 0.7943, 0.5569], ["O", 0.5259, 0.8172, 0.6591], ["O", 0.753, 0.0454, 0.6576], ["Hf", 0.5474, 0.0895, 0.3687], ["Hf", 0.7156, 0.896, 0.7104], ["O", 0.3869, 0.7096, 0.843], ["O", 0.3971, 0.9233, 0.4237], ["Al", 0.8768, 0.3254, 0.7537], ["Hf", 0.8495, 0.5558, 0.4283], ["Hf", 0.0766, 0.6131, 0.3333], ["O", 0.6619, 0.6841, 0.7049], ["Hf", 0.3565, 0.2546, 0.533], ["O", 0.7016, 0.4824, 0.631], ["O", 0.0593, 0.2316, 0.4396], ["Al", 0.4171, 0.5673, 0.8211], ["Hf", 0.9552, 0.8243, 0.5197], ["H", 0.6793, 0.6699, 0.2052], ["H", 0.8393, 0.0567, 0.3264], ["H", 0.3977, 0.8805, 0.3063], ["H", 0.9997, 0.6505, 0.2281], ["H", 0.458, 0.7864, 0.8658], ["H", 0.0162, 0.2629, 0.83], ["H", 0.6306, 0.0001, 0.9053], ["H", 0.8253, 0.5377, 0.8995]]}, "structure_after_r2scan": {"lattice_angstrom": [[11.0, 0.0, 0.0], [-5.5, 9.526, 0.0], [0.0, 0.0, 24.883]], "sites_fractional": [["Mo", 0.1128, 0.6761, 0.0562], ["S", 0.7792, 0.342, 0.9947], ["S", 0.7795, 0.3435, 0.1202], ["Mo", 0.2793, 0.0094, 0.0566], ["S", 0.9452, 0.6755, 0.9938], ["S", 0.9469, 0.6762, 0.1191], ["Mo", 0.1124, 0.176, 0.0564], ["S", 0.779, 0.8428, 0.9938], ["S", 0.7795, 0.8432, 0.119], ["Mo", 0.2792, 0.5095, 0.0564], ["S", 0.9455, 0.1764, 0.9939], ["S", 0.9464, 0.176, 0.1196], ["Mo", 0.4455, 0.8424, 0.0568], ["S", 0.1117, 0.5085, 0.9938], ["S", 0.1132, 0.5101, 0.1193], ["Mo", 0.4455, 0.3427, 0.0563], ["S", 0.1127, 0.0093, 0.9937], ["S", 0.1125, 0.0094, 0.1193], ["Mo", 0.6122, 0.6758, 0.0567], ["S", 0.279, 0.3427, 0.9934], ["S", 0.279, 0.3428, 0.1191], ["Mo", 0.7797, 0.0098, 0.0568], ["S", 0.4461, 0.6764, 0.9937], ["S", 0.4454, 0.6756, 0.1194], ["Mo", 0.6127, 0.177, 0.0575], ["S", 0.2797, 0.843, 0.9937], ["S", 0.2788, 0.8425, 0.1194], ["Mo", 0.7787, 0.509, 0.0569], ["S", 0.4466, 0.1762, 0.9939], ["S", 0.445, 0.1764, 0.1196], ["Mo", 0.946, 0.8427, 0.0565], ["S", 0.6124, 0.5096, 0.994], ["S", 0.6111, 0.5081, 0.1192], ["Mo", 0.9457, 0.3426, 0.0572], ["S", 0.6129, 0.0108, 0.9952], ["S", 0.6124, 0.0092, 0.1198], ["Hf", 0.0135, 0.4814, 0.5211], ["Hf", 0.6799, 0.517, 0.5543], ["O", 0.7706, 0.3558, 0.7099], ["O", 0.0206, 0.153, 0.608], ["O", 0.1834, 0.5636, 0.6927], ["Al", 0.6006, 0.6417, 0.4566], ["O", 0.1883, 0.8211, 0.3356], ["O", 0.3315, 0.2226, 0.4535], ["Hf", 0.3412, 0.5434, 0.5269], ["Hf", 0.8825, 0.8982, 0.3993], ["Hf", 0.8865, 0.2443, 0.4013], ["O", 0.9764, 0.6086, 0.263], ["Hf", 0.5641, 0.9099, 0.4723], ["Hf", 0.0403, 0.9851, 0.6298], ["O", 0.0408, 0.4078, 0.363], ["O", 0.1936, 0.6612, 0.5513], ["O", 0.1132, 0.0027, 0.3942], ["O", 0.2771, 0.6203, 0.3427], ["O", 0.3174, 0.4148, 0.682], ["Hf", 0.3352, 0.9654, 0.6958], ["O", 0.4802, 0.2064, 0.3702], ["O", 0.3657, 0.088, 0.7669], ["Hf", 0.5726, 0.2605, 0.6336], ["Hf", 0.5832, 0.246, 0.7643], ["O", 0.4961, 0.2885, 0.8336], ["O", 0.2887, 0.3913, 0.8131], ["O", 0.455, 0.9169, 0.5366], ["O", 0.8842, 0.3926, 0.454], ["O", 0.6094, 0.9611, 0.8694], ["O", 0.5767, 0.3067, 0.5475], ["Al", 0.1895, 0.6084, 0.6242], ["O", 0.9418, 0.2721, 0.5367], ["O", 0.4365, 0.538, 0.4223], ["O", 0.9843, 0.2903, 0.7005], ["Al", 0.1061, 0.6362, 0.7355], ["O", 0.7363, 0.1967, 0.7915], ["Hf", 0.2617, 0.87, 0.5652], ["O", 0.5934, 0.4855, 0.3172], ["O", 0.7028, 0.4703, 0.7808], ["O", 0.9387, 0.9763, 0.4834], ["O", 0.0403, 0.484, 0.7762], ["O", 0.9471, 0.9665, 0.7047], ["Al", 0.405, 0.7692, 0.7748], ["O", 0.4011, 0.613, 0.7527], ["O", 0.5006, 0.3199, 0.7061], ["O", 0.2279, 0.0572, 0.6714], ["O", 0.8873, 0.5801, 0.5218], ["O", 0.1, 0.0555, 0.8233], ["Hf", 0.4798, 0.6085, 0.6628], ["O", 0.8702, 0.5355, 0.3513], ["Al", 0.6945, 0.0237, 0.8093], ["O", 0.0083, 0.2414, 0.792], ["O", 0.1619, 0.0741, 0.5517], ["O", 0.1877, 0.5072, 0.4734], ["Al", 0.3205, 0.2547, 0.6802], ["O", 0.6927, 0.0903, 0.4375], ["Hf", 0.2375, 0.4732, 0.3939], ["O", 0.5176, 0.9492, 0.3129], ["O", 0.4891, 0.4729, 0.5185], ["O", 0.5728, 0.9052, 0.7613], ["O", 0.2678, 0.7951, 0.7533], ["Hf", 0.1975, 0.8701, 0.4114], ["Al", 0.0049, 0.071, 0.7682], ["O", 0.1709, 0.8722, 0.4948], ["O", 0.7759, 0.6678, 0.2196], ["O", 0.9743, 0.6689, 0.7145], ["Hf", 0.2878, 0.1975, 0.8068], ["O", 0.0694, 0.8316, 0.5936], ["O", 0.5214, 0.7171, 0.5063], ["Hf", 0.7737, 0.5529, 0.7085], ["O", 0.0876, 0.6559, 0.4169], ["Hf", 0.5869, 0.9878, 0.6081], ["O", 0.2326, 0.3337, 0.536], ["Al", 0.635, 0.4673, 0.8463], ["O", 0.7495, 0.4661, 0.8927], ["O", 0.3963, 0.2799, 0.6151], ["O", 0.938, 0.7654, 0.4377], ["O", 0.8195, 0.9839, 0.7834], ["O", 0.2766, 0.3202, 0.3627], ["O", 0.5415, 0.1023, 0.6959], ["O", 0.3347, 0.5831, 0.6044], ["O", 0.6792, 0.8187, 0.4268], ["O", 0.7417, 0.7027, 0.5097], ["O", 0.8356, 0.7808, 0.3355], ["O", 0.5731, 0.5818, 0.8498], ["Hf", 0.4875, 0.3871, 0.3803], ["O", 0.0171, 0.4618, 0.6058], ["Hf", 0.182, 0.406, 0.7409], ["Hf", 0.788, 0.6138, 0.2941], ["O", 0.1892, 0.2076, 0.7369], ["O", 0.7087, 0.2, 0.6033], ["Hf", 0.9082, 0.2476, 0.6245], ["O", 0.8631, 0.8628, 0.5876], ["O", 0.4215, 0.0428, 0.6112], ["O", 0.8944, 0.0734, 0.361], ["O", 0.7538, 0.2226, 0.3466], ["O", 0.6591, 0.5157, 0.4318], ["O", 0.2618, 0.7937, 0.6431], ["O", 0.6932, 0.9527, 0.5484], ["O", 0.6043, 0.6367, 0.5992], ["Hf", 0.0418, 0.1649, 0.5217], ["Al", 0.1905, 0.1795, 0.4092], ["Al", 0.6924, 0.7926, 0.5579], ["O", 0.5404, 0.8141, 0.659], ["O", 0.7656, 0.0438, 0.6579], ["Hf", 0.5625, 0.0855, 0.3699], ["Hf", 0.7299, 0.8934, 0.7101], ["O", 0.3956, 0.7058, 0.8427], ["O", 0.412, 0.9216, 0.4246], ["Al", 0.8898, 0.3224, 0.7534], ["Hf", 0.8634, 0.557, 0.4285], ["Hf", 0.0915, 0.6148, 0.3336], ["O", 0.6768, 0.6815, 0.7049], ["Hf", 0.3674, 0.2562, 0.5324], ["O", 0.7141, 0.4787, 0.6303], ["O", 0.0725, 0.2315, 0.4387], ["Al", 0.4277, 0.5646, 0.8213], ["Hf", 0.9717, 0.8281, 0.5197], ["H", 0.7262, 0.7142, 0.208], ["H", 0.8439, 0.0529, 0.3274], ["H", 0.4363, 0.8561, 0.3129], ["H", 0.012, 0.656, 0.2292], ["H", 0.4619, 0.7799, 0.8671], ["H", 0.029, 0.2593, 0.8299], ["H", 0.6298, 0.0081, 0.9036], ["H", 0.8348, 0.5495, 0.9024]]}, "definitions": "The barrier for holes is the channel's valence edge less the insulator's, and that for electrons is the insulator's conduction edge less the channel's. By our own rule, the glass's valence edge passes over one filled level for every 20 anions, which in oxides usually puts it 0.2 to 0.7 eV under the highest, and with nitrogen can put it further. Its conduction edge passes over up to as many empty levels that are spread over fewer than ten atoms.", "run_times": ["r²SCAN and HSE06 on the channel in our DFT code, 2 runs (3 to 12 atoms): 8 to 30 s each on 16 vCPUs (AMD EPYC, Intel Xeon).", "melt, quench and vibrations of the glass with PET-MAD, 6 runs (114 atoms): 2,317 to 2,909 s each on 4 vCPUs (AMD EPYC).", "r²SCAN relaxation of the glass in our DFT code, 6 runs (114 atoms): 196 to 564 s each on 16 vCPUs (AMD EPYC, Intel Xeon).", "levels of the glass in our DFT code, once with HSE06 and twice with dielectric-dependent PBE0, 6 runs (114 atoms): 466 to 752 s each on 16 vCPUs (AMD EPYC).", "melt and quench of the film with PET-MAD, 16 runs (126 atoms): 945 to 2,497 s each on 4 vCPUs (AMD EPYC, Intel Xeon).", "relaxation of the sheet on the film with PET-MAD and D3, 16 runs (162 atoms): 515 to 1,182 s each on 4 vCPUs (AMD EPYC).", "r²SCAN+rVV10 relaxation of the stack in our DFT code, 16 runs (162 atoms): 81 to 171 s each on 16 vCPUs (AMD EPYC, Intel Xeon)."]}